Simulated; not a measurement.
{"formula": "Ba2AlSbO6", "space_group": "Fm-3m", "property": "electronic permittivity and Born charges", "method": {"name": "HSE06 perturbation theory, with the ions held, on the structure from r²SCAN", "program": "dft", "known_error": "In our tests of HSE06 on 19 crystals without moments, the electronic permittivity was typically 2% from the measured one, and at worst 35% too low."}, "notes": ["The indices and the reflectance, at normal incidence, hold well below the gap and above the vibrations, and the polarisability is by Clausius and Mossotti's relation.", "Tensors have x along a and y in the plane of a and b, and a Born tensor is that of the atom at its site's listed position, with a row for each direction of the field.", "The structure's stability wasn't tested in HSE06.", "The values leave out spin–orbit coupling.", "The remaining notes are on the crystal's structure and ground state.", "The gap in r²SCAN is typically 20 to 30% too narrow, by our tests."], "values": {"electronic_permittivity": 3.95, "refractive_index": 1.99, "principal_refractive_indices": [1.988, 1.988, 1.988], "birefringence": 0.0, "reflectance_below_the_gap": 0.109, "electronic_polarisability_Å3_per_formula_unit": 15.0, "electronic_permittivity_tensor": [[3.95, 0, 0], [0, 3.95, 0], [0, 0, 3.95]], "born_charges_e": [{"site": "Ba", "mean": 2.78}, {"site": "Al", "mean": 3.81}, {"site": "Sb", "mean": 4.62}, {"site": "O", "mean": -2.33, "tensor": [[-3.08, 0, 0], [0, -1.96, 0], [0, 0, -1.96]]}]}, "structure": {"cell": {"a": 7.971}, "sites": [["Ba", "8c", 0.25, 0.25, 0.25], ["Al", "4a", 0, 0, 0], ["Sb", "4b", 0.5, 0.5, 0.5], ["O", "24e", 0.2477, 0, 0]], "relaxed_in": "r²SCAN", "starting_structure": "a calculated one from the Alexandria database"}, "ground_state": {"method": "r²SCAN", "program": "dft", "energy_above_hull_meV_per_atom": 14, "magnetic_order": "none"}, "notes_on_the_results": {"notes": ["The remaining notes are on the crystal's structure and ground state.", "Another structure of this formula, one from our own calculations in space group R-3m, lies 9 meV per atom below the crystal."]}, "run_times": {"this_property": ["HSE06 single point (10 atoms, 4×4×4 k-mesh): 18 s on 16 vCPUs (Intel Xeon).", "HSE06 DFPT permittivity and Born charges with their ground state (10 atoms, 4×4×4 k-mesh, further k-points of its own for the field's response): 38 s on 16 vCPUs (Intel Xeon).", "Together these used 15 vCPU-minutes."]}}